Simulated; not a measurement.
{"formula": "Ag3Ga3Sn", "space_group": "P6_3/mmc", "property": "optical response and colour of a metal", "method": {"name": "r²SCAN", "program": "dft", "known_error": "In our tests on 21 metals, its reflectance near 633 nm missed the measured one by 4 percentage points in the median, but by 19 to 28 in copper, TiN and AuAl₂, and in an earlier test by 38 in VN."}, "notes": ["The spectrum is that of independent particles, without local fields or spin–orbit coupling. The free electrons' damping isn't calculated, but taken as 0.1 eV. The transitions between bands are smeared by 0.1 eV, and their lifetimes, which would smooth peaks and dips, are left out.", "A reflectance is a flat surface's at normal incidence, and the colour is that of its mirror reflection in daylight. They and ε are means over polarisations. The film is free-standing and has that mean ε, and the sunlight is AM1.5G. The sphere is far smaller than the wavelength, and a value for a range is a mean over photon energy.", "r²SCAN puts the filled d bands of Ag too high, so any transitions from them begin too low, in a true metal by some tenths of an eV.", "The lowest plasmon is taken as the first energy at which ε₁ rises through zero with an ε₂ under 2, or under 5 if that zero is sharp. The strongest peak of energy loss can lie far higher. Over 8 eV ε₁ often grazes zero, so the plasmon can be many eV wide, and another zero could have counted. Its energy hasn't been tested against measurement.", "The remaining notes are on the crystal's structure and ground state.", "r²SCAN puts grey tin, the reference for Sn, about 0.1 eV per atom too far below white tin, the metal (against the real difference in Mehl et al., arXiv:2010.07168). So a metal's formation energy can be about 0.1 eV too high for each Sn atom, as our fit to measured intermetallics also finds, with a wide scatter. That changes its energy above the hull only where elemental Sn is a competing phase."], "values": {"unscreened_plasma_energy_of_free_electrons_eV": 6.18, "least_unscreened_plasma_energy_over_polarisations_eV": 5.71, "polarisation_of_plasmon_and_onset": "along c", "lowest_plasmon_eV": 10.82, "interband_onset_eV": null, "reflectance_percent": {"450 nm": 78, "550 nm": 76, "633 nm": 80, "650 nm": 80}, "permittivity_at_633_nm": {"ε1": -27, "ε2": 21}, "interband_ε2": {"0.5 eV": 156, "0.75 eV": 82, "1 eV": 63, "1.25 eV": 50, "1.5 eV": 35, "2 eV": 19, "3 eV": 8.6, "5 eV": 3.0}, "plasmonic_quality_−ε1/ε2_at_633_nm": 1.3, "colour_CIELAB": {"L*": 90, "a*": 3, "b*": 0, "C*": 3}, "sunlight_absorbed_by_an_opaque_piece_percent": 20, "daylight_through_a_10_nm_film_percent": 18, "width_of_hyperbolic_range_eV": 0.0, "absorption_of_a_small_sphere_in_water_um2_per_um3": {"400 to 700 nm": 9.0, "700 to 1350 nm": 2.1}, "mean_interband_ε2_from_800_to_2500_nm": 69}, "structure": {"cell": {"a": 8.121, "c": 4.828}, "sites": [["Ag", "6h", 0.5469, 0.0938, 0.25], ["Ga", "6h", 0.8876, 0.7752, 0.25], ["Sn", "2c", "1/3", "2/3", 0.25]], "relaxed_in": "r²SCAN", "starting_structure": "a calculated one from the Alexandria database"}, "ground_state": {"method": "r²SCAN", "program": "dft", "energy_above_hull_meV_per_atom": 120, "magnetic_order": "none"}, "notes_on_the_results": {"notes": ["The free electrons' plasma energy is 6.18 eV (5.7 across c and 7.0 along c). The plasmon is given for light polarised along c, where the crystal conducts best. With the transitions between bands, the lowest plasmon lies at 10.82 eV, where that polarisation's ε₁ rises through zero and ε₂, with the free electrons' part, is 0.92.", "For light polarised along c, the ε₂ of the transitions between bands is already over 1 at 0.3 eV, the lowest energy that is looked at, so no onset is given. A clear window, in which it stays under 1 just above the plasmon, is looked for only where the plasmon lies under 5 eV.", "At 633 nm, depending on the polarisation, it reflects 78% across c and 86% along c, a contrast of 9 points by the unrounded values.", "The absorption of a small sphere of it in water has no strong, clear peak between 0.5 and 5 eV, but rises to 167 μm² per μm³ by 5 eV. The sphere's plasmon needs ε₁ near −3.5 and a small ε₂."]}, "run_times": {"this_property": ["r²SCAN single point with independent-particle optics (14 atoms, 243 k-points, 192 bands, k·p interpolation between the k-points): 2.7 min on 4 vCPUs (Intel Xeon)."]}}